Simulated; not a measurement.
{"formula": "CsMn(HSO4)(SO4)·2H2O", "space_group": "P1", "property": "refractive index and optical absorption", "method": {"name": "r²SCAN+U by independent particles, moved to HSE06's gap, without excitons, local fields, phonons or spin–orbit coupling", "program": "dft", "known_error": "We have no test on magnets, and in our tests on 54 other crystals with direct gaps over 1.2 eV, it missed the refractive index measured below the gap by 3% on average."}, "notes": ["In a magnet one shift for all transitions is crude, and those within an ion's own shell, which colour many such crystals, are missing.", "The onsets share the error of HSE06's gap. We have no test on such salts of divalent manganese, and in our tests on ten ionic halides without moments, to which it gave 4 to 6 eV, HSE06 was 1.1 to 2.6 eV narrower than the measured band gap.", "The remaining notes are on the crystal's structure and ground state.", "In our tests on oxides of divalent Mn or Ni, the gap in r²SCAN with a U was mostly too narrow, by up to 1.8 eV.", "r²SCAN+U can choose the wrong magnetic order, or give one to a crystal that really has none."], "caution": "The crystal's structure or ground state is in some doubt; see the notes after the results.", "structure": {"cell": {"a": 4.791, "b": 5.919, "c": 8.604, "alpha": 103.69, "beta": 96.12, "gamma": 93.82}, "sites": [["Cs", "1a", 0.0075, -0.0123, 0.0068], ["Mn", "1a", 0.0004, 0.9926, 0.4997], ["H", "1a", -0.0314, 0.3532, 0.3438], ["H", "1a", 0.3746, 0.7253, 0.6429], ["H", "1a", 0.5102, 0.4671, -0.0106], ["H", "1a", 0.6531, 0.2903, 0.3588], ["H", "1a", 1.0697, 0.6335, 0.6563], ["S", "1a", 0.4378, 0.6803, 0.2705], ["S", "1a", 0.5699, 0.3109, 0.7359], ["O", "1a", 0.1865, 0.7726, 0.653], ["O", "1a", 0.2712, 0.8815, 0.3208], ["O", "1a", 0.2803, 0.4558, 0.2635], ["O", "1a", 0.2972, 0.2863, 0.6353], ["O", "1a", 0.5131, 0.6851, 0.1068], ["O", "1a", 0.5104, 0.3025, 0.9093], ["O", "1a", 0.6974, 0.708, 0.3861], ["O", "1a", 0.7268, 0.5338, 0.7459], ["O", "1a", 0.7261, 0.1066, 0.6864], ["O", "1a", 0.8352, 0.2283, 0.3565]], "relaxed_in": "r²SCAN+U (U = 1.7 eV on Mn)", "starting_structure": "a calculated one from the Alexandria database"}, "values": {"refractive_index_at_long_wavelengths": 1.55, "electronic_permittivity": 2.41, "refractive_index_at_589_nm": 1.56, "refractive_index_at_589_nm_by_polarisation": {"at 19° from c": 1.55, "at 7° from a": 1.56, "at 30° from b": 1.58}, "birefringence_at_long_wavelengths": 0.025, "birefringence_at_589_nm": 0.026, "abbe_number": 77, "onset_of_direct_absorption_at_1_per_μm_eV": 7.44, "onset_above_band_gap_eV": 1.81, "onset_of_direct_absorption_at_10_per_μm_eV": 8.01, "direct_absorption_at_589_nm_per_μm": 0, "efficiency_of_an_ideal_solar_cell_0.5_μm_thick_by_direct_absorption_percent": 0.0}, "ground_state": {"method": "r²SCAN+U", "program": "dft", "energy_above_hull_meV_per_atom": 5, "magnetic_order": "ferromagnetic", "kind_of_order_is_decided_in_this_method": false}, "notes_on_the_results": {"notes": ["Every transition is moved up by 1.10 eV, which makes the least direct gap 5.75 eV, as in HSE06. The band gap in HSE06 is 5.63 eV, and without phonons nothing is absorbed between the two.", "The transition across r²SCAN+U's least direct gap, at Γ, is forbidden or nearly so: its Kane energy 2|p|²/m is under 0.01 eV. The first transition at that point whose mean Kane energy is 1 eV or more lies 2.66 eV higher.", "Direct absorption that is under 1 per μm, but can still matter in a thick piece, begins at the least direct gap of 5.75 eV.", "Some polarisation reaches 1 per μm at 7.24 eV, and at 7.61 eV all of them do, a spread of 0.37 eV. The first polarisation lies at 45° from a and the last at 42° from a, 77° apart.", "Up to 13 eV, the mean ε₂, smoothed by 0.1 eV, has peaks of 0.36 at 8.0 eV and 2.6 at 11.1 eV.", "The remaining notes are on the crystal's structure and ground state.", "The magnetic order is undecided, since the lowest states are too close to rank with confidence.", "The gap depends on the order: in r²SCAN+U and on the same k-points, another state, with opposed spins and no net moment, has a gap that is 0.15 eV wider."]}, "run_times": {"this_property": ["HSE06 single point with band energies (19 atoms, 24 k-points, bands at 4 k-points, spin-polarised): 43 s on 16 vCPUs (Intel Xeon).", "r²SCAN+U single point with independent-particle optics (19 atoms, 192 k-points, 111 bands, k·p interpolation between the k-points, spin-polarised): 71 s on 16 vCPUs (AMD EPYC).", "r²SCAN+U single point with independent-particle optics (19 atoms, 192 k-points, 1 k-point for the optics, 40 empty bands, spin-polarised): 2.5 min on 16 vCPUs (Intel Xeon).", "Together these used 70 vCPU-minutes."]}}